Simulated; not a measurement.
{"formula": "LaEuCuS3", "space_group": "Pnma", "property": "magnetic ground state among collinear orders", "method": {"name": "r²SCAN", "program": "dft", "known_error": "On compounds whose moments are Eu's in our tests, it told rightly whether a magnet has a net moment or is an antiferromagnet in 40 of 65, gave a net moment to 25 of the 51 antiferromagnets, and gave moments to all 6 that have no magnetic order. Its competing phases and elements may have used any of our builds. Put on one zero, their energies agreed within 0.13 meV per atom in nine of ten, but about one magnetic run in fifty ended in another state."}, "notes": ["The moments are spins alone, and a site's is that within a sphere whose radius is about 0.4 of its atom's shortest bond.", "r²SCAN can make the volume of a compound of divalent Eu 5% too small.", "r²SCAN puts europium's filled 4f states too high, so the real gap may be much wider than r²SCAN's."], "caution": "Some of these results are doubtful; see the notes after them.", "values": {"magnetic_order": "ferromagnetic", "kind_of_order_is_decided_in_this_method": false, "net_moment_μB_per_formula_unit": 7.0, "magnetisation_T": 0.62, "site_moments_μB": {"Eu": 6.81}, "list_of_orders": [{"order": "parallel spins", "energy_meV_per_magnetic_atom": 0}, {"order": "spins opposed in none of the Eu–Eu pairs at 4.06 Å, all at 4.52 Å, none at 6.31 Å and all at 7.43 Å", "energy_meV_per_magnetic_atom": 0.5}, {"order": "spins opposed in none of the Eu–Eu pairs at 4.06 Å, none at 4.52 Å, half at 6.31 Å and none at 7.43 Å", "energy_meV_per_magnetic_atom": 0.6}, {"order": "spins opposed in none of the Eu–Eu pairs at 4.06 Å, none at 4.52 Å, half at 6.31 Å and all at 7.43 Å", "energy_meV_per_magnetic_atom": 0.9}, {"order": "spins opposed in all of the Eu–Eu pairs at 4.06 Å, half at 4.52 Å, half at 6.31 Å and half at 7.43 Å", "energy_meV_per_magnetic_atom": 7.4}]}, "structure": {"cell": {"a": 11.171, "b": 4.062, "c": 11.542}, "sites": [["La", "4c", 0.0117, 0.25, 0.1829], ["Eu", "4c", 0.1804, 0.25, 0.5091], ["Cu", "4c", 0.2553, 0.25, 0.7873], ["S", "4c", 0.1205, 0.25, 0.9428], ["S", "4c", 0.2784, 0.25, 0.1939], ["S", "4c", 0.4469, 0.25, 0.8636]], "relaxed_in": "r²SCAN", "starting_structure": "a calculated one from the Open Quantum Materials Database"}, "ground_state": {"method": "r²SCAN", "program": "dft", "energy_above_hull_meV_per_atom": 0}, "notes_on_the_results": {"notes": ["By their coarse meshes of k-points, the list's energies can be several meV off.", "Learned potentials relaxed some other structures of this formula and put them higher, and DFT didn't calculate them, so one may still be lower.", "The magnetic order is undecided, since the lowest states are too close to rank with confidence. One of them has opposed spins and no net moment, and the values are for another.", "This is the lowest state found from 12 collinear starts. The list's distances and energies, per Eu, are from rougher runs with fewer k-points, on the structure relaxed from parallel spins. With the full k-points, and relaxed only where that promised a gain, the best other state lies 0.5 meV per Eu higher. The list leaves out further states, from +1.4 up."]}}